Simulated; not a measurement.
{"property": "hyperfine couplings of a paramagnetic defect, as ESR and ENDOR would see them", "host": "silicon", "formula": "Si", "defect": "Sn on a site of Si next to an interstitial Cr", "symbol": "Sn_Si–Cr_i", "charge": 1, "spin_S": "5/2", "method": "Every coupling is calculated by DFT, and not measured, in the plane-wave PAW program VASP 6.6.1 (a patched build), with the tensors as in Szász, Hornos, Marsman and Gali (Phys. Rev. B 88, 075202). Each is under its method's name: the screened hybrid HSE06; DD-PBE0, an unscreened hybrid with a share of 1/ε∞ = 0.089 of exact exchange (with ε∞ from HSE06 in our DFT code); the meta-GGA r²SCAN; or the GGA PBEsol. With less exact exchange a trapped carrier tends to spread further. The cell has 216 sites, on r²SCAN's lattice from our DFT code, with the Γ point alone, a cutoff of 400 eV and the PAW files Cr_pv, Si_GW and Sn_d_GW. The starting structure and the spin came from an earlier search over sites, shapes and spins, in r²SCAN and HSE06 in our DFT code. HSE06 relaxed it at that spin, aiming at forces under 0.05 eV/Å. Each method was then made self-consistent at that one structure and spin, from HSE06's orbitals. To show the one k-point's error, which is probably smaller in the hybrids, PBEsol was also run on a 2×2×2 Monkhorst–Pack mesh. The contact term includes VASP's perturbative term for the core's polarisation at Cr, which VASP finds with a GGA's potential in every method. It leaves out the frozen core's polarisation at Si and Sn. No zero-field splitting is given, since this method can't give one for spins on heavier atoms or on separate anions. The calculation is scalar-relativistic, with no spin–orbit coupling, and so has no g shift and no orbital term. It has no vibrations either. Nuclear spins, moments and abundances are from EasySpin's table, after Stone (IAEA INDC(NDS)-0658 and 0650).", "lab_check": "For transition-metal guests' own nuclei, the method missed its check against 28 measured couplings: HSE06's median error in a coupling's size was 39%, with 8 within 30%. DD-PBE0's was 39%, r²SCAN's 51% and PBEsol's 48%. Even the 16 d³ and d⁵ ions of V to Fe, which have little orbital moment, were all too small in size in HSE06, by 30 to 57%. The 5 d⁷ and d⁸ ions of Co, Ni and Cu, whose orbital term is left out, were all too large, by 15 to 216%. For nuclei other than transition-metal guests' own, the method passed its check against 73 measured couplings of 45 centres: HSE06's median error in a coupling's size was 7%, with 65 within 30%. DD-PBE0's was 7%, r²SCAN's 10% and PBEsol's 19%. HSE06's median error in 16 measured quadrupole couplings' sizes was 8%, and 58 of 71 centres had the point group of their source's model. Signs weren't checked, and many of the measured values were read from abstracts or from others' tables. Another 8 measured centres have no finished calculation.", "known_error": "In tests in HSE06 on a few centres, the largest coupling of the atom with the most spin changed by up to 7% in a cell twice as large (5 centres, in SiC, AlN, Si₃N₄ and HfO₂), by up to 3% with a higher cutoff and finer grids (9 centres), and by under 1% when relaxed further (10). In the first two of those tests, weaker couplings changed by up to 11% and 6%. All of those were at the Γ point. For five more centres in smaller cells of InGaZnO₄, In₂O₃ and ZnO, three of them at a mean-value point, the higher cutoff and finer grids changed none by over 4%. In narrower gaps the spin reaches further, and the errors are larger: for Se⁺ in Si, in PBEsol, 512 sites on a mesh changed the nearest Si's coupling by about 20%, and a weaker one by over a factor of two. Each PAW file was tested on a few small radicals or free ions, against all-electron X2C in PySCF in the same functional, with the coupling's operator by our own code. Each isotope below has VASP's error in a for the worst test with s-like spin, and for the worst with pure p or d spin, whose a comes from polarisation alone, where there was such a test. Those errors are percentages of the all-electron HSE06 value, and a positive one lies on the side away from zero. With p or d spin, much of r²SCAN's and PBEsol's difference from HSE06 in a is this error in the core's treatment, so b and the atoms' spins compare the functionals more fairly. The field gradients weren't tested in that way. Quadrupole couplings of B, Zn, Ga, Ge and In may be somewhat off. Searching 61 defects again, with three times the random moves, found a lower state at 7 of their 183 stable charges (4%).", "definitions": "Couplings are for H = S·A·I, with the state's whole spin S, and include the sign of the isotope's magnetic moment. The isotropic part a is the contact term. The axial part b is half of the dipolar principal value of largest size, so an axial tensor has a + 2b along its axis and a − b across it. At g = 2, 28.0 MHz splits a line by 1 mT. Vzz is the electric field gradient's principal value of largest size, and η is |Vxx − Vyy|/|Vzz|. In the methods other than HSE06, b and Vzz are from the principal values whose axes lie nearest to HSE06's. An atom's spin is the net spin, in electrons, of all the space that is nearer to it than to any other atom, so a vacancy's is shared among its neighbours. The parts by angular momentum are those within its PAW sphere, which misses much of a diffuse orbital and can take in some of a neighbour's. Places are in Å from the defect's middle. They and the axes are in the Cartesian frame of the primitive cell below. A small v is a vacancy.", "notes": ["Spin lies in the d shell of Cr. Except in high-spin d⁵ and octahedral d³, the missing orbital term can change its couplings by up to a factor of three, or even their sign."], "structure_in_HSE06": {"in_words": "One Sn lies on a 4-fold site of Si, with 4 Si at 2.52 to 2.61 Å and 1 Cr at 2.84 Å. One Cr lies between the sites, with 9 Si at 2.48 to 2.78 Å and 1 Sn at 2.84 Å. Those two atoms are 2.84 Å apart.", "atoms_as_element_x_y_z_spin": ["Sn 0.00 0.00 1.42 0.05", "Cr 0.00 0.00 -1.42 3.99", "Si -1.43 -1.43 -2.84 0.09", "Si 1.43 1.43 -2.84 0.09", "Si 1.51 -1.51 -0.09 0.09", "Si -1.51 1.51 -0.09 0.09", "Si 1.49 1.48 2.81 0.00", "Si -1.49 -1.49 2.81 0.00", "Si 0.00 0.00 -4.16 0.05", "Si 0.01 2.78 -1.43 0.05", "Si 2.78 0.00 -1.43 0.05", "Si -2.78 0.00 -1.43 0.05", "Si 0.00 -2.78 -1.43 0.05"]}, "spin_on_all_atoms_by_element": {"HSE06": {"Cr": 3.99, "Si": 0.96, "Sn": 0.05}, "DD-PBE0": {"Cr": 3.72, "Si": 1.23, "Sn": 0.06}, "r²SCAN": {"Cr": 3.77, "Si": 1.18, "Sn": 0.05}, "PBEsol": {"Cr": 3.33, "Si": 1.61, "Sn": 0.07}, "PBEsol on the mesh": {"Cr": 3.46, "Si": 1.47, "Sn": 0.06}}, "isotopes": {"¹¹⁹Sn": {"I": "1/2", "γ/2π_MHz/T": -15.966, "natural_abundance_percent": 8.59, "tests_on_radicals": {"with s-like spin": {"all_electron_a_in_HSE06_MHz": -4108, "VASP's_error_percent": {"HSE06": -2, "r²SCAN": -3, "PBEsol": 4}}, "with pure p spin": {"all_electron_a_in_HSE06_MHz": -1134, "VASP's_error_percent": {"HSE06": -9, "r²SCAN": -22, "PBEsol": 8}}, "VASP's_error_in_b_in_HSE06_percent": 0}}, "⁵³Cr": {"I": "3/2", "γ/2π_MHz/T": -2.411, "Q_barn": -0.15, "natural_abundance_percent": 9.501, "tests_on_radicals": {"with pure d spin": {"all_electron_a_in_HSE06_MHz": 62.9, "VASP's_error_percent": {"HSE06": 1, "r²SCAN": 27, "PBEsol": 7}}}}, "²⁹Si": {"I": "1/2", "γ/2π_MHz/T": -8.465, "natural_abundance_percent": 4.6832, "tests_on_radicals": {"with s-like spin": {"all_electron_a_in_HSE06_MHz": -416, "VASP's_error_percent": {"HSE06": 1, "r²SCAN": -5, "PBEsol": 2}}, "with pure p spin": {"all_electron_a_in_HSE06_MHz": -145, "VASP's_error_percent": {"HSE06": 3, "r²SCAN": -15, "PBEsol": 8}}, "VASP's_error_in_b_in_HSE06_percent": -1}}}, "about_the_shells": "No symmetry was imposed on the runs. The approximate point group has those of the crystal's operations that keep the nearby atoms within 0.07 Å (0.2 Å in a flexible network, if its bonds match), and the main spins and their couplings within 15%, in HSE06 or on a mesh if one was run. Spins and tensors are averaged over it, since the supercell and its k-point often have less symmetry than the defect. Where they split like nuclei by more than that, the group found is too low. A shell is the nuclei of one element that lie about as far from the defect's middle and whose principal values match within about 5% of the largest, by symmetry or by chance. Its values are their mean, and its place, neighbours and axis are those of one of them. Only the defect's own atoms, those with the most spin and the most strongly coupled are given, and none that lies nearly as close to the defect's image in the next cell. The values are for one frozen structure, whose spin can be gathered on fewer atoms than ESR finds. A real centre that hops or tunnels between like distortions shows their average, and one on another of the host's sites may differ.", "approximate_point_group": "C2v", "shells": [{"nucleus": "¹¹⁹Sn", "count": 1, "role": "the defect's own", "place_Å": "0.00 0.00 1.42", "from_the_nearest_atom_with_the_most_spin_Å": 2.84, "neighbours": "4 Si at 2.52 to 2.61 Å and 1 Cr at 2.84 Å", "spin_on_each_atom": {"HSE06": 0.048, "DD-PBE0": 0.059, "r²SCAN": 0.054, "PBEsol": 0.068, "PBEsol on the mesh": 0.063}, "spin_in_its_sphere_in_HSE06": {"s": -0.002, "p": 0.013, "d": 0.006, "f": 0.001}, "isotropic_a_MHz": {"HSE06": 25.5, "DD-PBE0": 25.6, "r²SCAN": 30.4, "PBEsol": 19.9, "PBEsol on the mesh": 21.7}, "axial_b_MHz": {"HSE06": -14.0, "DD-PBE0": -15.6, "r²SCAN": -16.0, "PBEsol": -17.1, "PBEsol on the mesh": -15.5}, "principal_values_in_HSE06_MHz": [46.7, 32.4, -2.45], "axis_of_b_in_HSE06": "0.71 -0.71 0.00"}, {"nucleus": "⁵³Cr", "count": 1, "role": "the defect's own and the one with the most spin in HSE06", "place_Å": "0.00 0.00 -1.42", "neighbours": "9 Si at 2.48 to 2.78 Å and 1 Sn at 2.84 Å", "spin_on_each_atom": {"HSE06": 3.994, "DD-PBE0": 3.716, "r²SCAN": 3.767, "PBEsol": 3.327, "PBEsol on the mesh": 3.462}, "spin_in_its_sphere_in_HSE06": {"s": 0.033, "p": 0.038, "d": 3.734}, "isotropic_a_MHz": {"HSE06": 17.5, "DD-PBE0": 14.8, "r²SCAN": 7.41, "PBEsol": 13.4, "PBEsol on the mesh": 13.7}, "core's_part_of_a_in_HSE06_MHz": 42.7, "axial_b_MHz": {"HSE06": -0.04, "DD-PBE0": 0.03, "r²SCAN": 0.0, "PBEsol": 0.12, "PBEsol on the mesh": 0.05}, "principal_values_in_HSE06_MHz": [17.5, 17.5, 17.4], "quadrupole_coupling_eQVzz/h_MHz": {"PBEsol": 0.57, "PBEsol on the mesh": 1.18}, "η_in_HSE06": 0.19}, {"nucleus": "²⁹Si", "count": 2, "place_Å": "1.43 1.43 -2.84", "from_the_nearest_atom_with_the_most_spin_Å": 2.48, "neighbours": "4 Si at 2.33 to 2.42 Å and 1 Cr at 2.48 Å", "spin_on_each_atom": {"HSE06": 0.091, "DD-PBE0": 0.11, "r²SCAN": 0.107, "PBEsol": 0.128, "PBEsol on the mesh": 0.122}, "spin_in_its_sphere_in_HSE06": {"s": -0.004, "p": 0.017, "d": 0.009}, "isotropic_a_MHz": {"HSE06": 7.91, "DD-PBE0": 6.58, "r²SCAN": 6.35, "PBEsol": 4.05, "PBEsol on the mesh": 4.78}, "axial_b_MHz": {"HSE06": 0.65, "DD-PBE0": 0.88, "r²SCAN": 0.87, "PBEsol": 1.08, "PBEsol on the mesh": 0.95}, "principal_values_in_HSE06_MHz": [9.21, 7.52, 7.01], "axis_of_b_in_HSE06": "-0.57 -0.57 0.58"}, {"nucleus": "²⁹Si", "count": 2, "place_Å": "1.51 -1.51 -0.09", "from_the_nearest_atom_with_the_most_spin_Å": 2.51, "neighbours": "3 Si at 2.32 to 2.39 Å, 1 Cr at 2.51 Å and 1 Sn at 2.61 Å", "spin_on_each_atom": {"HSE06": 0.091, "DD-PBE0": 0.111, "r²SCAN": 0.108, "PBEsol": 0.13, "PBEsol on the mesh": 0.123}, "spin_in_its_sphere_in_HSE06": {"s": -0.004, "p": 0.017, "d": 0.008}, "isotropic_a_MHz": {"HSE06": 7.62, "DD-PBE0": 6.25, "r²SCAN": 5.77, "PBEsol": 3.64, "PBEsol on the mesh": 4.32}, "axial_b_MHz": {"HSE06": 0.79, "DD-PBE0": 1.02, "r²SCAN": 1.03, "PBEsol": 1.2, "PBEsol on the mesh": 1.07}, "principal_values_in_HSE06_MHz": [9.2, 6.97, 6.69], "axis_of_b_in_HSE06": "0.56 -0.56 0.61"}, {"nucleus": "²⁹Si", "count": 2, "place_Å": "-2.79 2.79 1.37", "from_the_nearest_atom_with_the_most_spin_Å": 4.83, "neighbours": "4 Si at 2.32 to 2.36 Å", "spin_on_each_atom": {"HSE06": 0.011, "DD-PBE0": 0.018, "r²SCAN": 0.013, "PBEsol": 0.025, "PBEsol on the mesh": 0.025}, "spin_in_its_sphere_in_HSE06": {"s": 0.002, "d": 0.002}, "isotropic_a_MHz": {"HSE06": -3.8, "DD-PBE0": -4.18, "r²SCAN": -4.38, "PBEsol": -4.28, "PBEsol on the mesh": -4.82}, "axial_b_MHz": {"HSE06": -0.26, "DD-PBE0": -0.38, "r²SCAN": -0.33, "PBEsol": -0.52, "PBEsol on the mesh": -0.46}, "principal_values_in_HSE06_MHz": [-4.31, -3.55, -3.53], "axis_of_b_in_HSE06": "-0.52 0.52 0.68"}, {"nucleus": "²⁹Si", "count": 1, "place_Å": "0.00 0.00 -4.16", "from_the_nearest_atom_with_the_most_spin_Å": 2.74, "neighbours": "4 Si at 2.35 to 2.42 Å and 1 Cr at 2.74 Å", "spin_on_each_atom": {"HSE06": 0.052, "DD-PBE0": 0.063, "r²SCAN": 0.059, "PBEsol": 0.072, "PBEsol on the mesh": 0.069}, "spin_in_its_sphere_in_HSE06": {"s": -0.001, "p": 0.006, "d": 0.005}, "isotropic_a_MHz": {"HSE06": 2.43, "DD-PBE0": 2.58, "r²SCAN": 2.84, "PBEsol": 2.06, "PBEsol on the mesh": 1.84}, "axial_b_MHz": {"HSE06": -1.43, "DD-PBE0": -1.56, "r²SCAN": -1.64, "PBEsol": -1.65, "PBEsol on the mesh": -1.52}, "principal_values_in_HSE06_MHz": [4.11, 3.61, -0.44], "axis_of_b_in_HSE06": "0.71 0.71 0.00"}, {"nucleus": "²⁹Si", "count": 2, "place_Å": "-2.78 -2.78 -4.18", "from_the_nearest_atom_with_the_most_spin_Å": 4.8, "neighbours": "4 Si at 2.33 to 2.35 Å", "spin_on_each_atom": {"HSE06": 0.007, "DD-PBE0": 0.013, "r²SCAN": 0.009, "PBEsol": 0.021, "PBEsol on the mesh": 0.02}, "spin_in_its_sphere_in_HSE06": {"s": 0.002, "p": -0.002, "d": 0.002}, "isotropic_a_MHz": {"HSE06": -3.07, "DD-PBE0": -3.28, "r²SCAN": -3.34, "PBEsol": -3.16, "PBEsol on the mesh": -3.73}, "axial_b_MHz": {"HSE06": -0.16, "DD-PBE0": -0.27, "r²SCAN": -0.2, "PBEsol": -0.4, "PBEsol on the mesh": -0.34}, "principal_values_in_HSE06_MHz": [-3.38, -2.92, -2.91], "axis_of_b_in_HSE06": "0.57 0.57 0.58"}, {"nucleus": "²⁹Si", "count": 4, "place_Å": "-4.11 1.37 -2.79", "from_the_nearest_atom_with_the_most_spin_Å": 4.54, "neighbours": "4 Si at 2.34 to 2.36 Å", "spin_on_each_atom": {"HSE06": 0.008, "DD-PBE0": 0.011, "r²SCAN": 0.009, "PBEsol": 0.012, "PBEsol on the mesh": 0.013}, "spin_in_its_sphere_in_HSE06": {"s": 0.001, "p": 0.001, "d": 0.001}, "isotropic_a_MHz": {"HSE06": -2.52, "DD-PBE0": -3.05, "r²SCAN": -3.17, "PBEsol": -3.66, "PBEsol on the mesh": -3.7}, "axial_b_MHz": {"HSE06": -0.21, "DD-PBE0": -0.22, "r²SCAN": -0.2, "PBEsol": -0.2, "PBEsol on the mesh": -0.2}, "principal_values_in_HSE06_MHz": [-2.94, -2.38, -2.24], "axis_of_b_in_HSE06": "0.77 -0.48 0.43"}], "agreement_between_methods": {"about": "Each is against HSE06. The overlap is 1 − Σ|s − s′|/Σ(|s| + |s′|) over all atoms, and is 1 where their spins are the same. The counts and the mean are over the shells above that have a principal value of 5 MHz or more in HSE06, and the mean is of the changes' sizes, in the principal value whose axis lies nearest to that of HSE06's largest.", "DD-PBE0": {"overlap_of_the_atoms'_spins": 0.94, "shells_with_the_same_sign_of_a": "4 of 4", "same_strongest_shell": true, "mean_change_in_the_largest_principal_value_percent": 9}, "r²SCAN": {"overlap_of_the_atoms'_spins": 0.95, "shells_with_the_same_sign_of_a": "4 of 4", "same_strongest_shell": true, "mean_change_in_the_largest_principal_value_percent": 26}, "PBEsol": {"overlap_of_the_atoms'_spins": 0.87, "shells_with_the_same_sign_of_a": "4 of 4", "same_strongest_shell": true, "mean_change_in_the_largest_principal_value_percent": 24}}, "host_crystal": {"space_group": "Fd-3m", "primitive_cell_Å": ["0.0000 2.7221 -2.7221", "-2.7221 -2.7221 0.0000", "0.0000 2.7221 2.7221"], "supercell_matrix": [[-3, -6, -3], [-3, 0, 3], [-3, 0, -3]], "nearest_image_Å": 16.3}, "run_times": ["a rough start in PBEsol or PBEsol+U, an HSE06 relaxation, and the couplings in HSE06 and then in the three other methods, and in PBEsol on a mesh, in VASP (217 atoms): 8,150 s on 32 vCPUs (AMD EPYC)."]}